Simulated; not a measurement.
{"material": "amorphous Zr₁O₁.₄₅N₀.₃₆ on GaN", "family": "amorphous insulators on GaN and silicon carbide", "design": {"channel": "GaN", "host": "Zr", "guest": "Zr", "share": 0.4, "nitrogen": 0.2}, "what": "one periodic stack of amorphous Zr₁O₁.₄₅N₀.₃₆ and GaN(0001), with two interfaces", "formula": "Ga120Zr38H18N136O61", "method": "Quenched from the melt with the learned potential PET-MAD, and partly relaxed in r²SCAN with the channel's inner planes held. The barriers use this stack's line-up, HSE06 edges for the channel, and dielectric-dependent PBE0 edges for the vibrating glass. The channel is two mirrored halves, whose backs are capped with hydrogen and face each other across a gap.", "check_against_measurements": {"summary": "Barriers for holes were compared with 18 photoemission values from three groups, mostly of simple oxides on GaN. A change of insulator within one group's values was 0.63 eV off, against 1.03 eV for predicting no change, but among the metal oxides alone it was hardly better than predicting no change. Barriers for electrons failed the same check (1.6 eV off, no better than no change), and oxynitrides, the interface's own dipole and the other properties are unchecked.", "properties": {"barrier for holes": {"bar": "missed, with an error in a change of 0.63 eV, where 0.5 was allowed and predicting no change gives 1.03", "least_change_taken_as_resolved": "0.65 eV"}}, "failed": {"barrier for electrons": "an error in a change of 1.63 eV, against a bar of 0.50 and 1.60 for predicting no change"}}, "known_limit": "Against 12 measured cases on GaN and SiC, ten of this method's conduction edges were within about 0.8 eV, as often high as low. MgO's was about 3 eV too low, and that of an oxide of Al and Ti 1.5 eV too high. So a change in the barrier for electrons between insulators was no better than predicting none.", "caveats": ["By our own rule, a cell is partly crystallised if its cations' strongest Bragg peak is over half a perfect crystal's. Glassy ones have 0.15 to 0.4 of it, and some lie between.", "The hybrid's gaps of these glasses can miss those of real films by about 2 eV either way. Silica's is 9.9 eV against a measured 8.9 (Afanas'ev and Stesmans, 2000), and MgO's barriers on GaN are 2.3 eV for holes and 0.1 for electrons, against a measured 1.2 and 2.8 (Supardan and colleagues, 2019)."], "against_photoemission": "This very pair wasn't compared. In the check's ZrO₂ on GaN, the insulator's conduction edge over the channel's valence edge is 0.32 eV below one group's measured value, and the barrier for holes is 0.75 eV above one group's measured value. Nitrogen moves the valence edge, and this design may miss by another amount.", "quench_ps": 13.8, "partly_crystallised": false, "strongest_bragg_peak_of_the_cations": 0.471, "barriers_ev": {"electrons": 0.735, "holes": 0.25}, "r2scan_gap_at_one_k_point_ev": 2.254, "largest_force_left_ev_angstrom": 0.419, "structure_from_learned_potential": {"lattice_angstrom": [[9.567, 5.524, 0.0], [-9.567, 5.524, 0.0], [0.0, 0.0, 44.65]], "sites_fractional": [["Ga", 0.0066, 0.5055, 0.629], ["Ga", 0.1677, 0.8389, 0.6261], ["Ga", 0.0011, 0.0034, 0.6259], ["Ga", 0.1671, 0.3328, 0.629], ["Ga", 0.3393, 0.6713, 0.6276], ["Ga", 0.3387, 0.1722, 0.6282], ["Ga", 0.506, 0.5064, 0.6289], ["Ga", 0.6721, 0.8396, 0.627], ["Ga", 0.5023, 0.0029, 0.6282], ["Ga", 0.6732, 0.3393, 0.6296], ["Ga", 0.839, 0.6742, 0.6283], ["Ga", 0.8348, 0.1703, 0.6291], ["N", 0.1719, 0.6713, 0.6144], ["N", 0.3355, 0.0045, 0.6138], ["N", 0.1709, 0.1695, 0.6138], ["N", 0.3346, 0.5015, 0.615], ["N", 0.5029, 0.8371, 0.6137], ["N", 0.5061, 0.3395, 0.6143], ["N", 0.6715, 0.6712, 0.6138], ["N", 0.8359, 0.0059, 0.6132], ["N", 0.6691, 0.1708, 0.6142], ["N", 0.8402, 0.5065, 0.6149], ["N", 0.0013, 0.8372, 0.6127], ["N", 0.0045, 0.3385, 0.6145], ["Ga", 0.1671, 0.6666, 0.5702], ["Ga", 0.334, 0.0011, 0.5701], ["Ga", 0.1677, 0.1674, 0.57], ["Ga", 0.3334, 0.4998, 0.5706], ["Ga", 0.5003, 0.834, 0.57], ["Ga", 0.5012, 0.3343, 0.5706], ["Ga", 0.6673, 0.6669, 0.5702], ["Ga", 0.8333, 0.001, 0.5698], ["Ga", 0.6672, 0.1675, 0.5706], ["Ga", 0.8341, 0.5006, 0.5707], ["Ga", 0.9996, 0.8333, 0.5694], ["Ga", 0.0007, 0.3339, 0.5706], ["N", 0.0, 0.5, 0.5559], ["N", 0.1667, 0.8333, 0.5559], ["N", 0.0, 0.0, 0.5559], ["N", 0.1667, 0.3333, 0.5559], ["N", 0.3333, 0.6667, 0.5559], ["N", 0.3333, 0.1667, 0.5559], ["N", 0.5, 0.5, 0.5559], ["N", 0.6667, 0.8333, 0.5559], ["N", 0.5, 0.0, 0.5559], ["N", 0.6667, 0.3333, 0.5559], ["N", 0.8333, 0.6667, 0.5559], ["N", 0.8333, 0.1667, 0.5559], ["Ga", 0.0, 0.5, 0.5121], ["Ga", 0.1667, 0.8333, 0.5121], ["Ga", 0.0, 0.0, 0.5121], ["Ga", 0.1667, 0.3333, 0.5121], ["Ga", 0.3333, 0.6667, 0.5121], ["Ga", 0.3333, 0.1667, 0.5121], ["Ga", 0.5, 0.5, 0.5121], ["Ga", 0.6667, 0.8333, 0.5121], ["Ga", 0.5, 0.0, 0.5121], ["Ga", 0.6667, 0.3333, 0.5121], ["Ga", 0.8333, 0.6667, 0.5121], ["Ga", 0.8333, 0.1667, 0.5121], ["N", 0.1667, 0.6667, 0.4977], ["N", 0.3333, 1.0, 0.4977], ["N", 0.1667, 0.1667, 0.4977], ["N", 0.3333, 0.5, 0.4977], ["N", 0.5, 0.8333, 0.4977], ["N", 0.5, 0.3333, 0.4977], ["N", 0.6667, 0.6667, 0.4977], ["N", 0.8333, 1.0, 0.4977], ["N", 0.6667, 0.1667, 0.4977], ["N", 0.8333, 0.5, 0.4977], ["N", 0.0, 0.8333, 0.4977], ["N", 1.0, 0.3333, 0.4977], ["Ga", 0.1667, 0.6667, 0.4539], ["Ga", 0.3333, 1.0, 0.4539], ["Ga", 0.1667, 0.1667, 0.4539], ["Ga", 0.3333, 0.5, 0.4539], ["Ga", 0.5, 0.8333, 0.4539], ["Ga", 0.5, 0.3333, 0.4539], ["Ga", 0.6667, 0.6667, 0.4539], ["Ga", 0.8333, 1.0, 0.4539], ["Ga", 0.6667, 0.1667, 0.4539], ["Ga", 0.8333, 0.5, 0.4539], ["Ga", 0.0, 0.8333, 0.4539], ["Ga", 1.0, 0.3333, 0.4539], ["N", 0.0, 0.5, 0.4396], ["N", 0.1667, 0.8333, 0.4396], ["N", 0.0, 0.0, 0.4396], ["N", 0.1667, 0.3333, 0.4396], ["N", 0.3333, 0.6667, 0.4396], ["N", 0.3333, 0.1667, 0.4396], ["N", 0.5, 0.5, 0.4396], ["N", 0.6667, 0.8333, 0.4396], ["N", 0.5, 0.0, 0.4396], ["N", 0.6667, 0.3333, 0.4396], ["N", 0.8333, 0.6667, 0.4396], ["N", 0.8333, 0.1667, 0.4396], ["Ga", 0.0, 0.5, 0.3957], ["Ga", 0.1667, 0.8333, 0.3957], ["Ga", 0.0, 0.0, 0.3957], ["Ga", 0.1667, 0.3333, 0.3957], ["Ga", 0.3333, 0.6667, 0.3957], ["Ga", 0.3333, 0.1667, 0.3957], ["Ga", 0.5, 0.5, 0.3957], ["Ga", 0.6667, 0.8333, 0.3957], ["Ga", 0.5, 0.0, 0.3957], ["Ga", 0.6667, 0.3333, 0.3957], ["Ga", 0.8333, 0.6667, 0.3957], ["Ga", 0.8333, 0.1667, 0.3957], ["N", 0.1667, 0.6667, 0.3814], ["N", 0.3333, 1.0, 0.3814], ["N", 0.1667, 0.1667, 0.3814], ["N", 0.3333, 0.5, 0.3814], ["N", 0.5, 0.8333, 0.3814], ["N", 0.5, 0.3333, 0.3814], ["N", 0.6667, 0.6667, 0.3814], ["N", 0.8333, 1.0, 0.3814], ["N", 0.6667, 0.1667, 0.3814], ["N", 0.8333, 0.5, 0.3814], ["N", 0.0, 0.8333, 0.3814], ["N", 1.0, 0.3333, 0.3814], ["H", 0.3333, 1.0, 0.3585], ["H", 0.1667, 0.1667, 0.3585], ["H", 0.3333, 0.5, 0.3585], ["H", 0.5, 0.8333, 0.3585], ["H", 0.6667, 0.6667, 0.3585], ["H", 0.6667, 0.1667, 0.3585], ["H", 0.8333, 0.5, 0.3585], ["H", 0.0, 0.8333, 0.3585], ["H", 1.0, 0.3333, 0.3585], ["Ga", 0.0047, 0.4972, 0.999], ["Ga", 0.1691, 0.8285, 0.0007], ["Ga", 0.0064, 0.9974, 0.0026], ["Ga", 0.1663, 0.3266, 0.9981], ["Ga", 0.339, 0.6627, 0.9985], ["Ga", 0.3354, 0.168, 0.0013], ["Ga", 0.506, 0.4975, 0.9992], ["Ga", 0.6714, 0.8312, 0.9999], ["Ga", 0.5022, 0.9979, 0.0001], ["Ga", 0.6662, 0.3272, 0.9997], ["Ga", 0.8354, 0.6622, 0.9991], ["Ga", 0.8367, 0.1674, 0.0023], ["N", 0.172, 0.663, 0.0138], ["N", 0.3349, 0.9981, 0.0135], ["N", 0.1699, 0.1661, 0.0156], ["N", 0.3354, 0.4948, 0.0125], ["N", 0.502, 0.8309, 0.0136], ["N", 0.5032, 0.3323, 0.0148], ["N", 0.6706, 0.6655, 0.0143], ["N", 0.8378, 0.9988, 0.0142], ["N", 0.6668, 0.1632, 0.015], ["N", 0.8358, 0.4943, 0.0133], ["N", 0.0022, 0.8273, 0.0151], ["N", 0.0044, 0.333, 0.0147], ["Ga", 0.1674, 0.6657, 0.0578], ["Ga", 0.3335, 0.9998, 0.058], ["Ga", 0.1674, 0.1675, 0.0587], ["Ga", 0.3335, 0.4991, 0.0572], ["Ga", 0.5, 0.8327, 0.0578], ["Ga", 0.5008, 0.3338, 0.0583], ["Ga", 0.6673, 0.6664, 0.0579], ["Ga", 0.8336, 0.9995, 0.0583], ["Ga", 0.6664, 0.1666, 0.0585], ["Ga", 0.8339, 0.4992, 0.0575], ["Ga", 1.0, 0.8318, 0.0585], ["Ga", 0.0013, 0.334, 0.0582], ["N", 0.0, 0.5, 0.0725], ["N", 0.1667, 0.8333, 0.0725], ["N", 0.0, 0.0, 0.0725], ["N", 0.1667, 0.3333, 0.0725], ["N", 0.3333, 0.6667, 0.0725], ["N", 0.3333, 0.1667, 0.0725], ["N", 0.5, 0.5, 0.0725], ["N", 0.6667, 0.8333, 0.0725], ["N", 0.5, 0.0, 0.0725], ["N", 0.6667, 0.3333, 0.0725], ["N", 0.8333, 0.6667, 0.0725], ["N", 0.8333, 0.1667, 0.0725], ["Ga", 0.0, 0.5, 0.1163], ["Ga", 0.1667, 0.8333, 0.1163], ["Ga", 0.0, 0.0, 0.1163], ["Ga", 0.1667, 0.3333, 0.1163], ["Ga", 0.3333, 0.6667, 0.1163], ["Ga", 0.3333, 0.1667, 0.1163], ["Ga", 0.5, 0.5, 0.1163], ["Ga", 0.6667, 0.8333, 0.1163], ["Ga", 0.5, 0.0, 0.1163], ["Ga", 0.6667, 0.3333, 0.1163], ["Ga", 0.8333, 0.6667, 0.1163], ["Ga", 0.8333, 0.1667, 0.1163], ["N", 0.1667, 0.6667, 0.1307], ["N", 0.3333, 1.0, 0.1307], ["N", 0.1667, 0.1667, 0.1307], ["N", 0.3333, 0.5, 0.1307], ["N", 0.5, 0.8333, 0.1307], ["N", 0.5, 0.3333, 0.1307], ["N", 0.6667, 0.6667, 0.1307], ["N", 0.8333, 1.0, 0.1307], ["N", 0.6667, 0.1667, 0.1307], ["N", 0.8333, 0.5, 0.1307], ["N", 0.0, 0.8333, 0.1307], ["N", 1.0, 0.3333, 0.1307], ["Ga", 0.1667, 0.6667, 0.1745], ["Ga", 0.3333, 1.0, 0.1745], ["Ga", 0.1667, 0.1667, 0.1745], ["Ga", 0.3333, 0.5, 0.1745], ["Ga", 0.5, 0.8333, 0.1745], ["Ga", 0.5, 0.3333, 0.1745], ["Ga", 0.6667, 0.6667, 0.1745], ["Ga", 0.8333, 1.0, 0.1745], ["Ga", 0.6667, 0.1667, 0.1745], ["Ga", 0.8333, 0.5, 0.1745], ["Ga", 0.0, 0.8333, 0.1745], ["Ga", 1.0, 0.3333, 0.1745], ["N", 0.0, 0.5, 0.1888], ["N", 0.1667, 0.8333, 0.1888], ["N", 0.0, 0.0, 0.1888], ["N", 0.1667, 0.3333, 0.1888], ["N", 0.3333, 0.6667, 0.1888], ["N", 0.3333, 0.1667, 0.1888], ["N", 0.5, 0.5, 0.1888], ["N", 0.6667, 0.8333, 0.1888], ["N", 0.5, 0.0, 0.1888], ["N", 0.6667, 0.3333, 0.1888], ["N", 0.8333, 0.6667, 0.1888], ["N", 0.8333, 0.1667, 0.1888], ["Ga", 0.0, 0.5, 0.2327], ["Ga", 0.1667, 0.8333, 0.2327], ["Ga", 0.0, 0.0, 0.2327], ["Ga", 0.1667, 0.3333, 0.2327], ["Ga", 0.3333, 0.6667, 0.2327], ["Ga", 0.3333, 0.1667, 0.2327], ["Ga", 0.5, 0.5, 0.2327], ["Ga", 0.6667, 0.8333, 0.2327], ["Ga", 0.5, 0.0, 0.2327], ["Ga", 0.6667, 0.3333, 0.2327], ["Ga", 0.8333, 0.6667, 0.2327], ["Ga", 0.8333, 0.1667, 0.2327], ["N", 0.1667, 0.6667, 0.247], ["N", 0.3333, 1.0, 0.247], ["N", 0.1667, 0.1667, 0.247], ["N", 0.3333, 0.5, 0.247], ["N", 0.5, 0.8333, 0.247], ["N", 0.5, 0.3333, 0.247], ["N", 0.6667, 0.6667, 0.247], ["N", 0.8333, 1.0, 0.247], ["N", 0.6667, 0.1667, 0.247], ["N", 0.8333, 0.5, 0.247], ["N", 0.0, 0.8333, 0.247], ["N", 1.0, 0.3333, 0.247], ["H", 0.3333, 1.0, 0.2699], ["H", 0.1667, 0.1667, 0.2699], ["H", 0.3333, 0.5, 0.2699], ["H", 0.5, 0.8333, 0.2699], ["H", 0.6667, 0.6667, 0.2699], ["H", 0.6667, 0.1667, 0.2699], ["H", 0.8333, 0.5, 0.2699], ["H", 0.0, 0.8333, 0.2699], ["H", 1.0, 0.3333, 0.2699], ["O", 0.6614, 0.2895, 0.7842], ["Zr", 0.2824, 0.1902, 0.8185], ["Zr", 0.1666, 0.1396, 0.9322], ["N", 0.1866, 0.6321, 0.7367], ["Zr", 0.9989, 0.8131, 0.936], ["O", 0.0636, 0.7216, 0.9045], ["O", 0.5751, 0.8342, 0.9081], ["Zr", 0.5079, 0.8761, 0.87], ["O", 0.6478, 0.6604, 0.7213], ["O", 0.078, 0.2804, 0.7849], ["O", 0.9889, 0.4647, 0.7789], ["O", 0.8455, 0.885, 0.7892], ["Zr", 0.4477, 0.5199, 0.802], ["O", 0.5886, 0.0902, 0.9005], ["Zr", 0.1949, 0.6647, 0.9319], ["N", 0.8443, 0.4318, 0.8402], ["O", 0.1626, 0.8406, 0.7212], ["Zr", 0.2233, 0.8963, 0.8739], ["O", 0.7199, 0.9496, 0.8587], ["O", 0.0294, 0.5228, 0.6724], ["O", 0.1, 0.4751, 0.8417], ["O", 0.1079, 0.4878, 0.9015], ["Zr", 0.004, 0.5605, 0.8682], ["Zr", 0.9263, 0.046, 0.8742], ["O", 0.3466, 0.6855, 0.6711], ["N", 0.3333, 0.3842, 0.8394], ["Zr", 0.9851, 0.1449, 0.6952], ["Zr", 0.0251, 0.8526, 0.8164], ["O", 0.1678, 0.3, 0.671], ["O", 0.2747, 0.0382, 0.9106], ["O", 0.0445, 0.9876, 0.9621], ["Zr", 0.194, 0.3982, 0.8681], ["O", 0.4859, 0.7385, 0.8394], ["O", 0.1883, 0.0309, 0.8474], ["O", 0.5164, 0.0155, 0.9578], ["N", 0.1196, 0.0444, 0.7907], ["Zr", 0.215, 0.995, 0.7548], ["O", 0.1462, 0.8155, 0.7804], ["O", 0.6132, 0.502, 0.7744], ["O", 0.6834, 0.1933, 0.7221], ["O", 0.1428, 0.8257, 0.6674], ["Zr", 0.7023, 0.4888, 0.9305], ["N", 0.5412, 0.3166, 0.9006], ["O", 0.1134, 0.2335, 0.8975], ["O", 0.0002, 0.9618, 0.9058], ["N", 0.5755, 0.7293, 0.7827], ["O", 0.3202, 0.4709, 0.7254], ["Zr", 0.7418, 0.7082, 0.7625], ["Zr", 0.7173, 0.4684, 0.8139], ["N", 0.8614, 0.1936, 0.6706], ["Zr", 0.0118, 0.6383, 0.7567], ["O", 0.8283, 0.4393, 0.9004], ["Zr", 0.6814, 0.28, 0.8737], ["Zr", 0.5421, 0.1157, 0.8152], ["O", 0.8497, 0.1244, 0.9071], ["N", 0.1347, 0.2844, 0.9564], ["O", 0.6672, 0.8407, 0.9585], ["Zr", 0.5063, 0.2907, 0.7605], ["Zr", 0.5296, 0.7128, 0.6948], ["O", 0.7188, 0.1686, 0.8371], ["Zr", 0.5137, 0.1684, 0.6924], ["Zr", 0.1549, 0.4411, 0.7534], ["N", 0.0928, 0.0586, 0.7279], ["Zr", 0.1914, 0.6959, 0.6928], ["N", 0.8446, 0.6568, 0.9569], ["Zr", 0.9784, 0.0815, 0.7679], ["Zr", 0.8624, 0.3464, 0.6965], ["O", 0.3602, 0.329, 0.7797], ["Zr", 0.4169, 0.76, 0.7689], ["Zr", 0.9979, 0.3098, 0.9331], ["O", 0.524, 0.3631, 0.7176], ["O", 0.3773, 0.5074, 0.8952], ["O", 0.2986, 0.565, 0.7868], ["N", 0.6901, 0.3538, 0.6725], ["O", 0.0013, 0.3068, 0.7231], ["O", 0.3486, 0.6613, 0.9555], ["O", 0.1634, 0.802, 0.9585], ["N", 0.5425, 0.2911, 0.8384], ["N", 0.0827, 0.7466, 0.8456], ["Zr", 0.525, 0.6452, 0.928], ["O", 0.827, 0.1776, 0.9608], ["O", 0.4869, 0.01, 0.6691], ["Zr", 0.7086, 0.5327, 0.697], ["O", 0.8518, 0.507, 0.723], ["O", 0.5379, 0.5138, 0.958], ["O", 0.3812, 0.1144, 0.7895], ["O", 0.318, 0.7867, 0.894], ["O", 0.4135, 0.9737, 0.8478], ["Zr", 0.0173, 0.8683, 0.6975], ["Zr", 0.6806, 0.0474, 0.7482], ["N", 0.6324, 0.5892, 0.8327], ["O", 0.8149, 0.1315, 0.7822], ["O", 0.3385, 0.1814, 0.9594], ["O", 0.9932, 0.9968, 0.6677], ["O", 0.6633, 0.8413, 0.6681], ["N", 0.5087, 0.524, 0.6716], ["O", 0.6363, 0.3115, 0.9582], ["O", 0.8959, 0.8785, 0.8457], ["O", 0.5171, 0.8407, 0.7294], ["O", 0.3622, 0.1949, 0.6702], ["Zr", 0.5161, 0.4578, 0.8713], ["O", 0.5184, 0.9641, 0.7817], ["Zr", 0.3536, 0.3632, 0.6938], ["Zr", 0.4724, 0.1527, 0.9312], ["Zr", 0.6951, 0.803, 0.8272], ["O", 0.8743, 0.6572, 0.7913], ["O", 0.0059, 0.2096, 0.8445], ["O", 0.0342, 0.4929, 0.957], ["O", 0.8503, 0.6928, 0.6709], ["Zr", 0.6773, 0.0084, 0.9352], ["N", 0.6535, 0.6073, 0.9022], ["Zr", 0.9288, 0.3085, 0.815], ["O", 0.8272, 0.0132, 0.7301], ["O", 0.4063, 0.1082, 0.7332], ["O", 0.91, 0.758, 0.735]]}, "structure_after_r2scan": {"lattice_angstrom": [[9.567, 5.524, 0.0], [-9.567, 5.524, 0.0], [0.0, 0.0, 44.65]], "sites_fractional": [["Ga", 0.002, 0.5022, 0.6296], ["Ga", 0.1656, 0.8384, 0.6281], ["Ga", 0.9998, 0.0029, 0.6257], ["Ga", 0.1675, 0.3347, 0.6263], ["Ga", 0.3348, 0.6702, 0.6281], ["Ga", 0.3371, 0.1725, 0.6279], ["Ga", 0.5067, 0.51, 0.6286], ["Ga", 0.6711, 0.8403, 0.6276], ["Ga", 0.5003, 0.0034, 0.629], ["Ga", 0.6705, 0.3373, 0.6315], ["Ga", 0.8352, 0.671, 0.6274], ["Ga", 0.8358, 0.1703, 0.6305], ["N", 0.1677, 0.6702, 0.6149], ["N", 0.333, 0.0035, 0.6142], ["N", 0.1697, 0.1689, 0.6131], ["N", 0.3349, 0.5042, 0.6141], ["N", 0.5002, 0.8366, 0.6143], ["N", 0.5055, 0.3402, 0.6145], ["N", 0.6711, 0.6739, 0.6132], ["N", 0.8347, 0.0061, 0.6132], ["N", 0.6687, 0.1702, 0.6151], ["N", 0.8364, 0.5031, 0.6151], ["N", 0.0004, 0.8362, 0.613], ["N", 0.0025, 0.3383, 0.6141], ["Ga", 0.1664, 0.6667, 0.5707], ["Ga", 0.3335, 0.0006, 0.5704], ["Ga", 0.1676, 0.1669, 0.5697], ["Ga", 0.3339, 0.5008, 0.5702], ["Ga", 0.5001, 0.8341, 0.5704], ["Ga", 0.5016, 0.3345, 0.5708], ["Ga", 0.6672, 0.6676, 0.57], ["Ga", 0.833, 0.0012, 0.57], ["Ga", 0.6673, 0.1676, 0.5712], ["Ga", 0.8333, 0.4996, 0.5709], ["Ga", 0.9999, 0.8333, 0.5697], ["Ga", 0.9996, 0.3337, 0.5704], ["N", 0.0, 0.5, 0.5559], ["N", 0.1667, 0.8333, 0.5559], ["N", 0.0, 0.0, 0.5559], ["N", 0.1667, 0.3333, 0.5559], ["N", 0.3333, 0.6667, 0.5559], ["N", 0.3333, 0.1667, 0.5559], ["N", 0.5, 0.5, 0.5559], ["N", 0.6667, 0.8333, 0.5559], ["N", 0.5, 0.0, 0.5559], ["N", 0.6667, 0.3333, 0.5559], ["N", 0.8333, 0.6667, 0.5559], ["N", 0.8333, 0.1667, 0.5559], ["Ga", 0.0, 0.5, 0.5121], ["Ga", 0.1667, 0.8333, 0.5121], ["Ga", 0.0, 0.0, 0.5121], ["Ga", 0.1667, 0.3333, 0.5121], ["Ga", 0.3333, 0.6667, 0.5121], ["Ga", 0.3333, 0.1667, 0.5121], ["Ga", 0.5, 0.5, 0.5121], ["Ga", 0.6667, 0.8333, 0.5121], ["Ga", 0.5, 0.0, 0.5121], ["Ga", 0.6667, 0.3333, 0.5121], ["Ga", 0.8333, 0.6667, 0.5121], ["Ga", 0.8333, 0.1667, 0.5121], ["N", 0.1667, 0.6667, 0.4977], ["N", 0.3333, 1.0, 0.4977], ["N", 0.1667, 0.1667, 0.4977], ["N", 0.3333, 0.5, 0.4977], ["N", 0.5, 0.8333, 0.4977], ["N", 0.5, 0.3333, 0.4977], ["N", 0.6667, 0.6667, 0.4977], ["N", 0.8333, 1.0, 0.4977], ["N", 0.6667, 0.1667, 0.4977], ["N", 0.8333, 0.5, 0.4977], ["N", 0.0, 0.8333, 0.4977], ["N", 1.0, 0.3333, 0.4977], ["Ga", 0.1667, 0.6667, 0.4539], ["Ga", 0.3333, 1.0, 0.4539], ["Ga", 0.1667, 0.1667, 0.4539], ["Ga", 0.3333, 0.5, 0.4539], ["Ga", 0.5, 0.8333, 0.4539], ["Ga", 0.5, 0.3333, 0.4539], ["Ga", 0.6667, 0.6667, 0.4539], ["Ga", 0.8333, 1.0, 0.4539], ["Ga", 0.6667, 0.1667, 0.4539], ["Ga", 0.8333, 0.5, 0.4539], ["Ga", 0.0, 0.8333, 0.4539], ["Ga", 1.0, 0.3333, 0.4539], ["N", 0.0, 0.5, 0.4396], ["N", 0.1667, 0.8333, 0.4396], ["N", 0.0, 0.0, 0.4396], ["N", 0.1667, 0.3333, 0.4396], ["N", 0.3333, 0.6667, 0.4396], ["N", 0.3333, 0.1667, 0.4396], ["N", 0.5, 0.5, 0.4396], ["N", 0.6667, 0.8333, 0.4396], ["N", 0.5, 0.0, 0.4396], ["N", 0.6667, 0.3333, 0.4396], ["N", 0.8333, 0.6667, 0.4396], ["N", 0.8333, 0.1667, 0.4396], ["Ga", 0.0, 0.5, 0.3957], ["Ga", 0.1667, 0.8333, 0.3957], ["Ga", 0.0, 0.0, 0.3957], ["Ga", 0.1667, 0.3333, 0.3957], ["Ga", 0.3333, 0.6667, 0.3957], ["Ga", 0.3333, 0.1667, 0.3957], ["Ga", 0.5, 0.5, 0.3957], ["Ga", 0.6667, 0.8333, 0.3957], ["Ga", 0.5, 0.0, 0.3957], ["Ga", 0.6667, 0.3333, 0.3957], ["Ga", 0.8333, 0.6667, 0.3957], ["Ga", 0.8333, 0.1667, 0.3957], ["N", 0.1667, 0.6667, 0.3814], ["N", 0.3333, 1.0, 0.3814], ["N", 0.1667, 0.1667, 0.3814], ["N", 0.3333, 0.5, 0.3814], ["N", 0.5, 0.8333, 0.3814], ["N", 0.5, 0.3333, 0.3814], ["N", 0.6667, 0.6667, 0.3814], ["N", 0.8333, 1.0, 0.3814], ["N", 0.6667, 0.1667, 0.3814], ["N", 0.8333, 0.5, 0.3814], ["N", 0.0, 0.8333, 0.3814], ["N", 1.0, 0.3333, 0.3814], ["H", 0.3333, 1.0, 0.3585], ["H", 0.1667, 0.1667, 0.3585], ["H", 0.3333, 0.5, 0.3585], ["H", 0.5, 0.8333, 0.3585], ["H", 0.6667, 0.6667, 0.3585], ["H", 0.6667, 0.1667, 0.3585], ["H", 0.8333, 0.5, 0.3585], ["H", 0.0, 0.8333, 0.3585], ["H", 1.0, 0.3333, 0.3585], ["Ga", 0.0016, 0.4983, 0.999], ["Ga", 0.166, 0.8296, 0.0007], ["Ga", 0.0032, 0.9985, 0.0029], ["Ga", 0.1629, 0.3275, 0.9982], ["Ga", 0.335, 0.6642, 0.9982], ["Ga", 0.3328, 0.1694, 0.0015], ["Ga", 0.5025, 0.4993, 0.999], ["Ga", 0.6682, 0.8325, 0.9996], ["Ga", 0.4995, 0.9996, 0.0001], ["Ga", 0.6634, 0.3287, 0.9995], ["Ga", 0.8315, 0.6622, 0.9992], ["Ga", 0.8333, 0.1683, 0.0024], ["N", 0.1691, 0.6643, 0.0139], ["N", 0.3322, 0.9992, 0.0137], ["N", 0.1671, 0.1667, 0.0158], ["N", 0.3326, 0.4967, 0.0125], ["N", 0.4993, 0.832, 0.0136], ["N", 0.5008, 0.3342, 0.0148], ["N", 0.6674, 0.6669, 0.0143], ["N", 0.8347, 0.9996, 0.0142], ["N", 0.664, 0.1647, 0.0152], ["N", 0.833, 0.4949, 0.0135], ["N", 0.9994, 0.8283, 0.0151], ["N", 0.0013, 0.3339, 0.0149], ["Ga", 0.1672, 0.6658, 0.0577], ["Ga", 0.3332, 0.9999, 0.0579], ["Ga", 0.1671, 0.1676, 0.0587], ["Ga", 0.3331, 0.4994, 0.057], ["Ga", 0.4996, 0.8328, 0.0576], ["Ga", 0.5006, 0.3342, 0.0581], ["Ga", 0.6669, 0.6667, 0.0578], ["Ga", 0.8331, 0.9996, 0.0582], ["Ga", 0.666, 0.1669, 0.0584], ["Ga", 0.8335, 0.4992, 0.0574], ["Ga", 0.9996, 0.8319, 0.0584], ["Ga", 0.001, 0.3342, 0.0581], ["N", 0.0, 0.5, 0.0725], ["N", 0.1667, 0.8333, 0.0725], ["N", 0.0, 0.0, 0.0725], ["N", 0.1667, 0.3333, 0.0725], ["N", 0.3333, 0.6667, 0.0725], ["N", 0.3333, 0.1667, 0.0725], ["N", 0.5, 0.5, 0.0725], ["N", 0.6667, 0.8333, 0.0725], ["N", 0.5, 0.0, 0.0725], ["N", 0.6667, 0.3333, 0.0725], ["N", 0.8333, 0.6667, 0.0725], ["N", 0.8333, 0.1667, 0.0725], ["Ga", 0.0, 0.5, 0.1163], ["Ga", 0.1667, 0.8333, 0.1163], ["Ga", 0.0, 0.0, 0.1163], ["Ga", 0.1667, 0.3333, 0.1163], ["Ga", 0.3333, 0.6667, 0.1163], ["Ga", 0.3333, 0.1667, 0.1163], ["Ga", 0.5, 0.5, 0.1163], ["Ga", 0.6667, 0.8333, 0.1163], ["Ga", 0.5, 0.0, 0.1163], ["Ga", 0.6667, 0.3333, 0.1163], ["Ga", 0.8333, 0.6667, 0.1163], ["Ga", 0.8333, 0.1667, 0.1163], ["N", 0.1667, 0.6667, 0.1307], ["N", 0.3333, 1.0, 0.1307], ["N", 0.1667, 0.1667, 0.1307], ["N", 0.3333, 0.5, 0.1307], ["N", 0.5, 0.8333, 0.1307], ["N", 0.5, 0.3333, 0.1307], ["N", 0.6667, 0.6667, 0.1307], ["N", 0.8333, 1.0, 0.1307], ["N", 0.6667, 0.1667, 0.1307], ["N", 0.8333, 0.5, 0.1307], ["N", 0.0, 0.8333, 0.1307], ["N", 1.0, 0.3333, 0.1307], ["Ga", 0.1667, 0.6667, 0.1745], ["Ga", 0.3333, 1.0, 0.1745], ["Ga", 0.1667, 0.1667, 0.1745], ["Ga", 0.3333, 0.5, 0.1745], ["Ga", 0.5, 0.8333, 0.1745], ["Ga", 0.5, 0.3333, 0.1745], ["Ga", 0.6667, 0.6667, 0.1745], ["Ga", 0.8333, 1.0, 0.1745], ["Ga", 0.6667, 0.1667, 0.1745], ["Ga", 0.8333, 0.5, 0.1745], ["Ga", 0.0, 0.8333, 0.1745], ["Ga", 1.0, 0.3333, 0.1745], ["N", 0.0, 0.5, 0.1888], ["N", 0.1667, 0.8333, 0.1888], ["N", 0.0, 0.0, 0.1888], ["N", 0.1667, 0.3333, 0.1888], ["N", 0.3333, 0.6667, 0.1888], ["N", 0.3333, 0.1667, 0.1888], ["N", 0.5, 0.5, 0.1888], ["N", 0.6667, 0.8333, 0.1888], ["N", 0.5, 0.0, 0.1888], ["N", 0.6667, 0.3333, 0.1888], ["N", 0.8333, 0.6667, 0.1888], ["N", 0.8333, 0.1667, 0.1888], ["Ga", 0.0, 0.5, 0.2327], ["Ga", 0.1667, 0.8333, 0.2327], ["Ga", 0.0, 0.0, 0.2327], ["Ga", 0.1667, 0.3333, 0.2327], ["Ga", 0.3333, 0.6667, 0.2327], ["Ga", 0.3333, 0.1667, 0.2327], ["Ga", 0.5, 0.5, 0.2327], ["Ga", 0.6667, 0.8333, 0.2327], ["Ga", 0.5, 0.0, 0.2327], ["Ga", 0.6667, 0.3333, 0.2327], ["Ga", 0.8333, 0.6667, 0.2327], ["Ga", 0.8333, 0.1667, 0.2327], ["N", 0.1667, 0.6667, 0.247], ["N", 0.3333, 1.0, 0.247], ["N", 0.1667, 0.1667, 0.247], ["N", 0.3333, 0.5, 0.247], ["N", 0.5, 0.8333, 0.247], ["N", 0.5, 0.3333, 0.247], ["N", 0.6667, 0.6667, 0.247], ["N", 0.8333, 1.0, 0.247], ["N", 0.6667, 0.1667, 0.247], ["N", 0.8333, 0.5, 0.247], ["N", 0.0, 0.8333, 0.247], ["N", 1.0, 0.3333, 0.247], ["H", 0.3333, 1.0, 0.2699], ["H", 0.1667, 0.1667, 0.2699], ["H", 0.3333, 0.5, 0.2699], ["H", 0.5, 0.8333, 0.2699], ["H", 0.6667, 0.6667, 0.2699], ["H", 0.6667, 0.1667, 0.2699], ["H", 0.8333, 0.5, 0.2699], ["H", 0.0, 0.8333, 0.2699], ["H", 1.0, 0.3333, 0.2699], ["O", 0.6155, 0.295, 0.7833], ["Zr", 0.1885, 0.1942, 0.8153], ["Zr", 0.1585, 0.1403, 0.9329], ["N", 0.1671, 0.6025, 0.7368], ["Zr", 0.9878, 0.8119, 0.9368], ["O", 0.0482, 0.7227, 0.9044], ["O", 0.554, 0.8362, 0.9085], ["Zr", 0.4922, 0.8917, 0.8708], ["O", 0.5751, 0.6359, 0.7225], ["O", 0.0568, 0.2485, 0.788], ["O", 0.9645, 0.4367, 0.7798], ["O", 0.814, 0.8721, 0.792], ["Zr", 0.4231, 0.5345, 0.8047], ["O", 0.5797, 0.094, 0.9005], ["Zr", 0.1864, 0.6702, 0.931], ["N", 0.8279, 0.4308, 0.8383], ["O", 0.1037, 0.7991, 0.7242], ["Zr", 0.1985, 0.9058, 0.8735], ["O", 0.7066, 0.9569, 0.8601], ["O", 0.0146, 0.5096, 0.6727], ["O", 0.0698, 0.4553, 0.8433], ["O", 0.0966, 0.4924, 0.9019], ["Zr", 0.9868, 0.559, 0.8677], ["Zr", 0.9158, 0.0416, 0.875], ["O", 0.3316, 0.6806, 0.6714], ["N", 0.3147, 0.3865, 0.8406], ["Zr", 0.0164, 0.1682, 0.6935], ["Zr", 0.989, 0.842, 0.8182], ["O", 0.1773, 0.3126, 0.6677], ["O", 0.2667, 0.0456, 0.9106], ["O", 0.033, 0.9883, 0.9622], ["Zr", 0.1821, 0.4002, 0.8706], ["O", 0.4636, 0.7416, 0.8423], ["O", 0.1499, 0.0315, 0.8452], ["O", 0.5112, 0.019, 0.9582], ["N", 0.0742, 0.0105, 0.7869], ["Zr", 0.1894, 0.9764, 0.7559], ["O", 0.1697, 0.8004, 0.7785], ["O", 0.5809, 0.5129, 0.7754], ["O", 0.6611, 0.1714, 0.7229], ["O", 0.1374, 0.8235, 0.6694], ["Zr", 0.6882, 0.4903, 0.9303], ["N", 0.53, 0.3192, 0.9016], ["O", 0.1012, 0.2332, 0.8985], ["O", 0.9941, 0.9594, 0.9054], ["N", 0.5362, 0.7422, 0.7839], ["O", 0.2604, 0.3902, 0.7251], ["Zr", 0.6923, 0.7234, 0.7606], ["Zr", 0.6947, 0.4729, 0.8133], ["N", 0.8694, 0.1942, 0.6719], ["Zr", 0.9907, 0.6122, 0.7587], ["O", 0.8163, 0.4438, 0.8993], ["Zr", 0.6686, 0.2834, 0.8728], ["Zr", 0.4977, 0.1275, 0.816], ["O", 0.8419, 0.127, 0.9072], ["N", 0.1281, 0.2869, 0.9569], ["O", 0.6611, 0.8439, 0.9582], ["Zr", 0.4587, 0.3006, 0.7617], ["Zr", 0.5188, 0.741, 0.6951], ["O", 0.6833, 0.1629, 0.8352], ["Zr", 0.5007, 0.1638, 0.695], ["Zr", 0.1403, 0.4132, 0.7561], ["N", 0.048, 0.0287, 0.7267], ["Zr", 0.166, 0.6775, 0.6942], ["N", 0.8333, 0.6542, 0.9573], ["Zr", 0.9366, 0.0573, 0.7649], ["Zr", 0.838, 0.327, 0.6989], ["O", 0.3175, 0.3478, 0.7808], ["Zr", 0.3479, 0.7558, 0.7698], ["Zr", 0.9892, 0.3118, 0.934], ["O", 0.5201, 0.3654, 0.7177], ["O", 0.3632, 0.5075, 0.8969], ["O", 0.261, 0.5609, 0.7888], ["N", 0.6821, 0.3445, 0.6746], ["O", 0.9682, 0.2592, 0.7293], ["O", 0.3379, 0.6649, 0.9555], ["O", 0.1537, 0.8035, 0.9588], ["N", 0.5422, 0.3114, 0.8411], ["N", 0.0639, 0.7462, 0.8455], ["Zr", 0.5143, 0.6493, 0.9278], ["O", 0.8199, 0.1777, 0.9613], ["O", 0.4807, 0.0127, 0.6697], ["Zr", 0.7, 0.548, 0.7001], ["O", 0.853, 0.502, 0.7239], ["O", 0.5277, 0.5166, 0.9579], ["O", 0.3379, 0.1333, 0.7916], ["O", 0.3016, 0.7979, 0.894], ["O", 0.3874, 0.985, 0.8493], ["Zr", 0.9879, 0.8552, 0.6972], ["Zr", 0.6376, 0.0239, 0.7531], ["N", 0.613, 0.5952, 0.833], ["O", 0.7888, 0.1217, 0.7831], ["O", 0.3296, 0.181, 0.9601], ["O", 0.9944, 0.0011, 0.667], ["O", 0.6656, 0.8545, 0.6686], ["N", 0.5156, 0.5391, 0.6707], ["O", 0.6298, 0.3142, 0.9584], ["O", 0.8671, 0.8646, 0.8481], ["O", 0.4582, 0.8338, 0.7297], ["O", 0.3577, 0.198, 0.6698], ["Zr", 0.5014, 0.4582, 0.8715], ["O", 0.474, 0.9707, 0.7824], ["Zr", 0.3633, 0.3709, 0.6909], ["Zr", 0.4646, 0.1557, 0.9313], ["Zr", 0.6696, 0.8072, 0.8289], ["O", 0.8701, 0.6561, 0.7891], ["O", 0.0067, 0.1947, 0.8428], ["O", 0.0264, 0.4945, 0.9574], ["O", 0.835, 0.682, 0.6691], ["Zr", 0.6685, 0.0099, 0.9349], ["N", 0.6411, 0.6102, 0.9019], ["Zr", 0.8986, 0.2982, 0.8163], ["O", 0.7506, 0.9364, 0.7384], ["O", 0.3703, 0.113, 0.7335], ["O", 0.8312, 0.7241, 0.7267]]}, "definitions": "The barrier for holes is the channel's valence edge less the insulator's, and that for electrons is the insulator's conduction edge less the channel's. By our own rule, the glass's valence edge passes over one filled level for every 20 anions, which in oxides usually puts it 0.2 to 0.7 eV under the highest, and with nitrogen can put it further. Its conduction edge passes over up to as many empty levels that are spread over fewer than ten atoms.", "run_times": ["r²SCAN and HSE06 on the channel's crystal (4 atoms): 11 s on 16 vCPUs (Intel Xeon).", "melt, quench and vibrations of the glass with PET-MAD, 6 runs (101 atoms): 2,112 to 2,162 s each on 4 vCPUs (AMD EPYC).", "r²SCAN relaxation of the glass in the DFT code, 6 runs (101 atoms): 88 to 740 s each on 16 vCPUs (AMD EPYC).", "levels of the glass in the DFT code, once with HSE06 and twice with dielectric-dependent PBE0, 6 runs (101 atoms): 194 to 850 s each on 16 vCPUs (AMD EPYC, Intel Xeon).", "melt and quench of the insulator on the channel with PET-MAD, 10 runs (283 atoms): 1,457 to 4,417 s each on 16 vCPUs (AMD EPYC).", "r²SCAN relaxation of the stack in the DFT code, 10 runs (373 atoms): 389 to 956 s each on 16 vCPUs (AMD EPYC, Intel Xeon)."]}